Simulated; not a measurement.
{"formula": "KCuZrS3", "space_group": "Cmcm", "property": "point defect", "of": {"defect": "Cu vacancy"}, "method": {"name": "r²SCAN supercell at one k-point, searched from several starting structures in PBEsol, corrected for its size, and set against HSE06's band edges", "program": "VASP 6.6.1, with our DFT code for the band edges and the permittivity, and pydefect 0.10.1 for the correction"}, "notes": ["Charges from +1 to −1 were calculated, in a supercell of 60 atoms whose images lie 9.8 Å apart. There, at one mean-value k-point, away from Γ, VASP relaxed eight defect structures with PBEsol, and then, with r²SCAN, the best at each charge that the defect held. A relaxation stops, often at its first step in the second functional, once it is predicted to gain under 4 meV more in the first or 8 meV in the second, and that gain is counted. One that runs out of steps may have up to 50 meV left. The size correction (after Kumagai and Oba) uses a static permittivity of 7 to 56 by axis.", "The remaining notes are on the crystal's structure and ground state.", "r²SCAN puts Cu's and Ag's filled d levels too high, so such a compound's gap is typically 0.6 to 1.1 eV too narrow, and can close."], "values": {"host_band_gap_eV": 1.49, "stable_charges": [0, -1], "transition_levels": [{"charges": "0/-1", "above_valence_band_eV": 0.01, "below_conduction_band_eV": 1.48, "kind": "shallow acceptor"}], "formation_energy_with_fermi_level_at_valence_band_top_eV": {"+1": 0.95, "0": 0.71, "-1": 0.72}, "formation_energy_with_fermi_level_in_mid_gap_eV": -0.03, "growth_for_these_energies": {"favours_the_defect": "most", "chemical_potentials_from_elements_at_0_K_eV": {"Cu": -0.91}, "in_equilibrium_with": ["solid ZrS₃ from the Materials Project", "solid K₂Zr₂S₅ from our own calculations", "solid K₂ZrS₄ from the Materials Project"]}, "opposite_growth": {"chemical_potentials_from_elements_at_0_K_eV": {"Cu": 0.0}, "in_equilibrium_with": ["elemental Cu"], "adds_to_formation_energy_eV": 0.91}}, "structure": {"cell": {"a": 3.753, "b": 14.108, "c": 9.807}, "sites": [["K", "4c", 0, 0.2557, 0.25], ["Cu", "4c", 0, 0.5342, 0.25], ["Zr", "4a", 0, 0, 0], ["S", "4c", 0, 0.9368, 0.25], ["S", "8f", 0, 0.379, 0.5544]], "relaxed_in": "r²SCAN", "starting_structure": "a calculated one from the Materials Project"}, "ground_state": {"method": "r²SCAN", "program": "our DFT code", "energy_above_hull_meV_per_atom": 0, "magnetic_order": "none"}, "notes_on_the_results": {"notes": ["Aligned by the mean electrostatic potential, HSE06's valence-band top lies 0.52 eV below r²SCAN's, and its conduction-band bottom 0.11 eV above r²SCAN's, whose gap is 0.86 eV with the supercell's settings. Unless it is said below, a deep level stays put while those edges move, so its depth changes by that edge's shift.", "The level (0/−1) is shallow: no deeper state of its hole was found by a search that began in PBEsol, and a hydrogen-like model with a calculated band mass of 0.61 free-electron masses binds it by roughly 0.012 eV. No positive state was found to be stable in the gap (though the crossing (+1/−1) lies only 0.12 eV inside the valence band).", "At a charge of −1, its 4 nearest S (at first 2.28 to 2.33 Å away) move by under 0.05 Å on average.", "At a charge of +1 it or the atoms near it can rearrange, but the best such structure that was found misses being stable by 0.25 eV where it comes nearest: its 4 nearest S (at first 2.28 to 2.33 Å away) move by up to 0.2 Å outwards and 0.8 Å inwards, and two S have formed a bond of 2.11 Å.", "With the Fermi level less than 0.77 eV below the conduction-band bottom its energy is below zero, so it would form until it had pushed the Fermi level back."], "on_the_method": {"known_error": "This sort of defect wasn't checked systematically, but donors' levels deeper than 0.1 eV were 0.4 eV from measured ones on average, and anion vacancies' 0.6 eV; formation energies were 0.5 eV off for Schottky and Frenkel pairs, nearly all in halides, and a like calculation of neutral oxygen vacancies was 0.8 eV off."}}, "run_times": {"this_property": ["Our DFT code, r²SCAN single point (12 atoms, 48 k-points): 14 s on 4 vCPUs (Intel Xeon Platinum 8375C).", "Our DFT code, HSE06 single point with band energies (12 atoms, 81 k-points, bands at 2 k-points): 2.0 min on 16 vCPUs (Intel Xeon).", "Our DFT code, r²SCAN single point with band energies (12 atoms, 80 k-points, bands at 4 k-points): 18 s on 4 vCPUs (Intel Xeon).", "Our DFT code, r²SCAN DFPT Γ-point phonons, permittivity and Born charges with their ground state (12 atoms, 120 k-points, 675-point k-mesh for the density and further k-points of its own for the field's response): 2.8 min on 16 vCPUs (AMD EPYC).", "pydefect, finite-size charge corrections, 8 runs: 2 to 3 s each on 4 vCPUs (Intel Xeon), summing to 21 s.", "Its runs, timed or not, include those on the perfect crystal, and any on an element, but not those behind its hull of competing phases."]}}